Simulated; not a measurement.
{"series": "Ions by the loss of OSiMe3 from MCl3(OSiMe3), in the gas", "what_changes": "the central atom, M", "about": "These values are gathered from the members' own records, and the series may have further members that aren't given here. A pair of members is compared in the methods that have both. The methods disagree on it if two put it in opposite orders, each by more than any stated margin, and it's otherwise too close to tell if one is within that margin. Signs are counted likewise. A percentage is null where the mean size is within the margin. Agreement between methods doesn't show that they're right.", "quantities": [{"quantity": "the threshold at 0 K of dissociative attachment, with the electron on what is lost, in eV", "methods_and_checks": ["A threshold is the least energy that an electron has to bring for the parts at rest, with no barrier or resonance calculated, and a negative one means that the step gives out energy. Single points in PySCF, in a triple-zeta basis with diffuse functions (quadruple zeta for CCSD(T)), on ωB97X-D3(BJ) structures, with a shared spin–orbit shift and, unless the value is vertical, zero-point energy. A member may never have been made. Each ion has the lowest form that any start reached. Other isomers weren't searched for, and may lie lower. Thresholds of attachment aren't checked against measurements."], "members": [{"member": "e⁻ + TiCl3(OSiMe3) → TiCl3 + OSiMe3⁻", "ωB97M-V": 1.72, "PBE0-D3(BJ)": 1.95, "r²SCAN-D4": 2.16, "B2GP-PLYP-D3(BJ)": 2.15}, {"member": "e⁻ + ZrCl3(OSiMe3) → ZrCl3 + OSiMe3⁻", "ωB97M-V": 2.87, "PBE0-D3(BJ)": 2.92, "r²SCAN-D4": 2.86, "B2GP-PLYP-D3(BJ)": 3.01}, {"member": "e⁻ + HfCl3(OSiMe3) → HfCl3 + OSiMe3⁻", "ωB97M-V": 3.29, "PBE0-D3(BJ)": 3.3, "r²SCAN-D4": 3.25, "B2GP-PLYP-D3(BJ)": 3.4}, {"member": "e⁻ + VCl3(OSiMe3) → VCl3 + OSiMe3⁻", "ωB97M-V": 0.96, "PBE0-D3(BJ)": 1.18, "r²SCAN-D4": 1.46, "B2GP-PLYP-D3(BJ)": 1.46}, {"member": "e⁻ + SiCl3(OSiMe3) → SiCl3 + OSiMe3⁻", "ωB97M-V": 3.03, "PBE0-D3(BJ)": 2.88, "r²SCAN-D4": 2.77, "B2GP-PLYP-D3(BJ)": 2.98, "CCSD(T)": 2.96}, {"member": "e⁻ + GeCl3(OSiMe3) → GeCl3 + OSiMe3⁻", "ωB97M-V": 1.5, "PBE0-D3(BJ)": 1.49, "r²SCAN-D4": 1.37, "B2GP-PLYP-D3(BJ)": 1.6}, {"member": "e⁻ + SnCl3(OSiMe3) → SnCl3 + OSiMe3⁻", "ωB97M-V": 0.98, "PBE0-D3(BJ)": 0.96, "r²SCAN-D4": 0.85, "B2GP-PLYP-D3(BJ)": 1.03}], "agreement": {"margin": 0.05, "all methods": {"on_each_member's_sign": {"agree": 7, "disagree": 0}, "on_each_pair's_order": {"agree": 18, "disagree": 2, "too_close_to_tell": 1}}, "PBE0-D3(BJ) against ωB97M-V": {"on_each_member's_sign": {"agree": 7, "disagree": 0}, "on_each_pair's_order": {"agree": 19, "disagree": 0, "too_close_to_tell": 2}, "mean_difference": 0.0471, "mean_absolute_difference_as_percent_of_the_mean_size": 4.8, "mean_absolute_difference_in_changes_between_members_as_percent_of_their_mean_size": 13.5}, "r²SCAN-D4 against ωB97M-V": {"on_each_member's_sign": {"agree": 7, "disagree": 0}, "on_each_pair's_order": {"agree": 18, "disagree": 2, "too_close_to_tell": 1}, "mean_difference": 0.0529, "mean_absolute_difference_as_percent_of_the_mean_size": 10.5, "mean_absolute_difference_in_changes_between_members_as_percent_of_their_mean_size": 28.4}, "B2GP-PLYP-D3(BJ) against ωB97M-V": {"on_each_member's_sign": {"agree": 7, "disagree": 0}, "on_each_pair's_order": {"agree": 19, "disagree": 0, "too_close_to_tell": 2}, "mean_difference": 0.183, "mean_absolute_difference_as_percent_of_the_mean_size": 9.6, "mean_absolute_difference_in_changes_between_members_as_percent_of_their_mean_size": 19.7}}}, {"quantity": "the threshold at 0 K of dissociative ionisation, in eV", "methods_and_checks": ["A threshold is the least energy that an electron has to bring for the parts at rest, with no barrier or resonance calculated, and a negative one means that the step gives out energy. Single points in PySCF, in a triple-zeta basis with diffuse functions (quadruple zeta for CCSD(T)), on ωB97X-D3(BJ) structures, with a shared spin–orbit shift and, unless the value is vertical, zero-point energy. A member may never have been made. Each ion has the lowest form that any start reached. Other isomers weren't searched for, and may lie lower. The check that follows covers only the members that are marked as within it. On 16 measured thresholds of dissociative ionisation (of halomethanes, three hydrides and three carbonyls), ωB97M-V is off by a mean of 0.25 eV (2.1%), which passes the limit of 3% that was set beforehand, as do its trends."], "members": [{"member": "e⁻ + TiCl3(OSiMe3) → TiCl3⁺ + OSiMe3 + 2 e⁻", "ωB97M-V": 13.79, "PBE0-D3(BJ)": 13.66, "r²SCAN-D4": 13.6, "B2GP-PLYP-D3(BJ)": 13.87}, {"member": "e⁻ + ZrCl3(OSiMe3) → ZrCl3⁺ + OSiMe3 + 2 e⁻", "ωB97M-V": 13.65, "PBE0-D3(BJ)": 13.47, "r²SCAN-D4": 13.41, "B2GP-PLYP-D3(BJ)": 13.8}, {"member": "e⁻ + HfCl3(OSiMe3) → HfCl3⁺ + OSiMe3 + 2 e⁻", "ωB97M-V": 13.96, "PBE0-D3(BJ)": 13.79, "r²SCAN-D4": 13.79, "B2GP-PLYP-D3(BJ)": 14.11}, {"member": "e⁻ + SiCl3(OSiMe3) → SiCl3⁺ + OSiMe3 + 2 e⁻", "ωB97M-V": 13.67, "PBE0-D3(BJ)": 13.57, "r²SCAN-D4": 13.52, "B2GP-PLYP-D3(BJ)": 13.77, "CCSD(T)": 13.84}, {"member": "e⁻ + GeCl3(OSiMe3) → GeCl3⁺ + OSiMe3 + 2 e⁻", "ωB97M-V": 12.88, "PBE0-D3(BJ)": 12.76, "r²SCAN-D4": 12.74, "B2GP-PLYP-D3(BJ)": 13.02}, {"member": "e⁻ + SnCl3(OSiMe3) → SnCl3⁺ + OSiMe3 + 2 e⁻", "ωB97M-V": 12.55, "PBE0-D3(BJ)": 12.39, "r²SCAN-D4": 12.4, "B2GP-PLYP-D3(BJ)": 12.67}], "agreement": {"margin": 0.05, "all methods": {"on_each_member's_sign": {"agree": 6, "disagree": 0}, "on_each_pair's_order": {"agree": 14, "disagree": 0, "too_close_to_tell": 1}}, "PBE0-D3(BJ) against ωB97M-V": {"on_each_member's_sign": {"agree": 6, "disagree": 0}, "on_each_pair's_order": {"agree": 14, "disagree": 0, "too_close_to_tell": 1}, "mean_difference": -0.143, "mean_absolute_difference_as_percent_of_the_mean_size": 1.1, "mean_absolute_difference_in_changes_between_members_as_percent_of_their_mean_size": 5.9}, "r²SCAN-D4 against ωB97M-V": {"on_each_member's_sign": {"agree": 6, "disagree": 0}, "on_each_pair's_order": {"agree": 14, "disagree": 0, "too_close_to_tell": 1}, "mean_difference": -0.173, "mean_absolute_difference_as_percent_of_the_mean_size": 1.3, "mean_absolute_difference_in_changes_between_members_as_percent_of_their_mean_size": 6.5}, "B2GP-PLYP-D3(BJ) against ωB97M-V": {"on_each_member's_sign": {"agree": 6, "disagree": 0}, "on_each_pair's_order": {"agree": 14, "disagree": 0, "too_close_to_tell": 1}, "mean_difference": 0.123, "mean_absolute_difference_as_percent_of_the_mean_size": 0.9, "mean_absolute_difference_in_changes_between_members_as_percent_of_their_mean_size": 5.3}}}, {"quantity": "the threshold at 0 K of dissociative attachment, with the electron on what remains, in eV", "methods_and_checks": ["A threshold is the least energy that an electron has to bring for the parts at rest, with no barrier or resonance calculated, and a negative one means that the step gives out energy. Single points in PySCF, in a triple-zeta basis with diffuse functions (quadruple zeta for CCSD(T)), on ωB97X-D3(BJ) structures, with a shared spin–orbit shift and, unless the value is vertical, zero-point energy. A member may never have been made. Each ion has the lowest form that any start reached. Other isomers weren't searched for, and may lie lower. Thresholds of attachment aren't checked against measurements."], "members": [{"member": "e⁻ + TiCl3(OSiMe3) → TiCl3⁻ + OSiMe3", "ωB97M-V": 2.44, "PBE0-D3(BJ)": 2.65, "r²SCAN-D4": 3.09, "B2GP-PLYP-D3(BJ)": 3.12}, {"member": "e⁻ + ZrCl3(OSiMe3) → ZrCl3⁻ + OSiMe3", "note": "The methods disagree on the spin of ZrCl3⁻: the triplet is lower in PBE0-D3(BJ), by up to 0.02 eV. The relaxed ZrCl3⁻ is taken as the singlet in every method. In the reference determinant of B2GP-PLYP-D3(BJ), ZrCl3⁻ is a mixture of spins (⟨S²⟩ is 0.62, against 0.00 for a pure singlet), which makes B2GP-PLYP-D3(BJ) less sure.", "ωB97M-V": 4.34, "PBE0-D3(BJ)": 4.37, "r²SCAN-D4": 4.35, "B2GP-PLYP-D3(BJ)": 4.67}, {"member": "e⁻ + HfCl3(OSiMe3) → HfCl3⁻ + OSiMe3", "ωB97M-V": 4.85, "PBE0-D3(BJ)": 4.84, "r²SCAN-D4": 4.91, "B2GP-PLYP-D3(BJ)": 5.03}, {"member": "e⁻ + SiCl3(OSiMe3) → SiCl3⁻ + OSiMe3", "ωB97M-V": 2.89, "PBE0-D3(BJ)": 2.83, "r²SCAN-D4": 2.85, "B2GP-PLYP-D3(BJ)": 3.09, "CCSD(T)": 3.1}, {"member": "e⁻ + GeCl3(OSiMe3) → GeCl3⁻ + OSiMe3", "ωB97M-V": 0.52, "PBE0-D3(BJ)": 0.49, "r²SCAN-D4": 0.43, "B2GP-PLYP-D3(BJ)": 0.76}, {"member": "e⁻ + SnCl3(OSiMe3) → SnCl3⁻ + OSiMe3", "ωB97M-V": -0.21, "PBE0-D3(BJ)": -0.29, "r²SCAN-D4": -0.35, "B2GP-PLYP-D3(BJ)": -0.14}], "agreement": {"margin": 0.05, "all methods": {"on_each_member's_sign": {"agree": 6, "disagree": 0}, "on_each_pair's_order": {"agree": 14, "disagree": 1}}, "PBE0-D3(BJ) against ωB97M-V": {"on_each_member's_sign": {"agree": 6, "disagree": 0}, "on_each_pair's_order": {"agree": 15, "disagree": 0}, "mean_difference": 0.01, "mean_absolute_difference_as_percent_of_the_mean_size": 2.8, "mean_absolute_difference_in_changes_between_members_as_percent_of_their_mean_size": 4.7}, "r²SCAN-D4 against ωB97M-V": {"on_each_member's_sign": {"agree": 6, "disagree": 0}, "on_each_pair's_order": {"agree": 14, "disagree": 1}, "mean_difference": 0.075, "mean_absolute_difference_as_percent_of_the_mean_size": 6.5, "mean_absolute_difference_in_changes_between_members_as_percent_of_their_mean_size": 12.0}, "B2GP-PLYP-D3(BJ) against ωB97M-V": {"on_each_member's_sign": {"agree": 6, "disagree": 0}, "on_each_pair's_order": {"agree": 14, "disagree": 0, "too_close_to_tell": 1}, "mean_difference": 0.283, "mean_absolute_difference_as_percent_of_the_mean_size": 11.1, "mean_absolute_difference_in_changes_between_members_as_percent_of_their_mean_size": 9.5}}}]}